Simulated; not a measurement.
{"property": "binding energies and charge levels of a defect pair", "host": "germanium", "formula": "Ge", "space_group": "Fd-3m", "defect": "P on a site of Ge next to Sb on a site of Ge", "symbol": "P_Ge–Sb_Ge", "method": "The defects' values and the gaps are calculated by DFT, and not measured. The main ones are the hybrid HSE06's, with r²SCAN's beside them where those were obtained. The program is the DFT code, a plane-wave PAW code, at 420 eV, with one mean-value k-point in each supercell. In every functional the cell is held at r²SCAN's lattice, and the host's sites and the distances between them are r²SCAN's. At each charge r²SCAN relaxed many starts in the small cell (sites, bonds made or broken, spins and random moves), and the best of those in the main cell. HSE06 then relaxed the best few at the charges that might be stable, with further starts where a carrier might settle on one atom. In the main cell the lowest states' energies add r²SCAN's change from that k-point to a 2×2×2 mesh. Charged cells have Kumagai and Oba's correction (Phys. Rev. B 89, 195205), by our own code, with the static permittivity. Band edges are the perfect crystal's in the same functional, a hybrid's from a coarse mesh plus r²SCAN's change to a fine one, and they aren't shifted to the measured gap. As a check of the size, r²SCAN's lowest structures were relaxed again in the large cell. There is no spin–orbit coupling, dispersion term or vibrational energy. Each run's spin is collinear and fixed. Open shells with no net spin were tried only on dangling bonds in a covalent crystal, or where some moments had turned over by themselves. Holes on separate anions were mostly tried only with parallel spins, so their net spin is undecided.", "known_error": "Against 60 measured levels of pairs, most of them in Si and none a deep one in an oxide, this method's HSE06 missed by 0.09 eV on average and by at most 0.42, so close levels or spins may be in the wrong order, and 14 of the 60 came out metastable or at or beyond a band's edge. Against 18 measured binding energies HSE06 missed by 0.21 eV on average and by at most 0.74, nearly always binding too strongly. Other functionals' values weren't checked against measurements. Levels in wide-gap oxides and nitrides are probably less sure, since they move with the share of exact exchange. The large cell moved about 95% of r²SCAN's levels and bindings by 0.09 eV or less, though it tends to move a layered host's further. Searching 61 defects again, with three times the random moves, found a lower state in HSE06 for 5 of them, by 0.2 to 0.5 eV, and at 7 of 183 stable charges.", "definitions": "The two parts are nearest neighbours of their kinds of site, and an interstitial lies beside its partner or on an atom beside it. A binding energy is the separate parts' energy less the pair's, so it's positive where they attract. At a fixed charge the parts share it in the cheapest way that their counted states allow, which may leave a hole (h⁺) or an electron (e⁻) to the crystal. At a given Fermi level each has its own stable charge, and electrons come and go at that level. A neutral defect is the lowest of its neutral state and its charged ones with their carriers given to the crystal, at the band's edge or self-trapped. Each charge has the lowest sites, shape and spin that were found for it, so a level may join states on unlike sites. Levels are thermodynamic. Stable charges, structures and unlabelled values are HSE06's. A level at or just beyond an edge is of a localised state, and may lie inside the real gap, above all where HSE06's is too narrow. Another functional's values are for the same charges, from its own valence band, and may lie outside its own gap. They're left out where no such state was obtained in it, or its lowest isn't counted. A state isn't counted if a carrier has over 30% of its weight spread on the far half of the atoms, so shallow, hydrogen-like levels are missing, and such a donor or acceptor shows as charged across the gap. Nor is one in which the host breaks down at an extreme charge, by joining its anions with more holes than the parts bring or by further atoms leaving their sites, though most that have a milder charge's shape do count, as do most pairs with v_O at +2. Such states weren't searched in full. A state's energy is its cell's less the perfect cell's, with its electrons exchanged at the valence band's top and no reservoir for its atoms. Its nearest atoms are in Å from its middle. An atom's moment is the spin in its share of the cell, which can be a neighbour's dangling bond's. A small v is a vacancy.", "notes_with_values_in_HSE06_unless_they_name_another_method": [], "band_gap_eV": {"HSE06": 0.75, "r2SCAN": 0.35}, "binding_energies": {"at_fixed_charge": [{"reaction": "P_Ge(+1) + Sb_Ge(+1) → P_Ge–Sb_Ge(+2)", "binding_eV": {"HSE06": -0.43, "r2SCAN": -0.41, "r2SCAN_in_the_large_cell": -0.41}}, {"reaction": "P_Ge(+1) + Sb_Ge(+1) + 2 e⁻ → P_Ge–Sb_Ge(0)", "binding_eV": {"HSE06": 0.25}}], "by_fermi_level_in_HSE06": [{"fermi_level": "the valence band's top", "reaction": "P_Ge(+1) + Sb_Ge(+1) → P_Ge–Sb_Ge(+2)", "binding_eV": {"HSE06": -0.43}}, {"fermi_level": "mid-gap", "reaction": "P_Ge(+1) + Sb_Ge(+1) → P_Ge–Sb_Ge(+2)", "binding_eV": {"HSE06": -0.43}}, {"fermi_level": "the conduction band's bottom", "reaction": "P_Ge(+1) + Sb_Ge(+1) + 2 e⁻ → P_Ge–Sb_Ge(0)", "binding_eV": {"HSE06": 0.25}}], "between_neutral_defects_in_HSE06": {"binding_eV": {"HSE06": 0.25}, "with_their_carriers_in_the_crystal": ["P_Ge(+1)", "Sb_Ge(+1)"]}, "further_apart_in_r2SCAN": {"charge": 2, "about": "Some pairings beyond nearest neighbours, on the nearest pair's kinds of site, each relaxed once at its spin, with no search. A negative energy means that it's bound more strongly.", "pairings": [{"sites_apart_Å": 4.01, "energy_above_the_nearest_pair_eV": {"r2SCAN": -0.2}}, {"sites_apart_Å": 4.71, "energy_above_the_nearest_pair_eV": {"r2SCAN": -0.22}}, {"sites_apart_Å": 5.68, "energy_above_the_nearest_pair_eV": {"r2SCAN": -0.26}}]}}, "stable_charges_in_HSE06": [2, 0], "charge_transition_levels": [{"transition": "(+2/0)", "above_valence_band_eV": {"HSE06": 0.41, "r2SCAN": 0.23, "r2SCAN_in_the_large_cell": 0.24}, "below_conduction_band_in_HSE06_eV": 0.34}], "levels_of_metastable_charges_between": [{"transition": "(+2/+1)", "above_valence_band_eV": {"HSE06": 0.5}, "below_conduction_band_in_HSE06_eV": 0.25}, {"transition": "(+1/0)", "above_valence_band_eV": {"HSE06": 0.31}, "below_conduction_band_in_HSE06_eV": 0.43}], "parts_alone": {"P_Ge": {"stable_charges_in_HSE06": [1], "charge_transition_levels": []}, "Sb_Ge": {"stable_charges_in_HSE06": [1], "charge_transition_levels": []}}, "states": [{"method": "HSE06, with r²SCAN's change to the finer mesh in its energy", "charge": 2, "stable_for_fermi_levels_eV": [0.0, 0.41], "net_spin_μB": 0, "structure": "One P lies on a 4-fold site of Ge, with 3 Ge at 2.43 Å and 1 Sb at 2.56 Å. One Sb lies on a 4-fold site of Ge, with 1 P at 2.56 Å and 3 Ge at 2.65 Å. Those two atoms are 2.56 Å apart.", "energy_eV": {"HSE06": 1347.593}, "of_which_Kumagai_Oba_correction_eV": 0.312, "nearest_atoms": ["P 0.74 0.74 -0.74", "Sb -0.74 -0.74 0.74", "Ge -0.74 2.10 -2.10", "Ge 2.10 -0.74 -2.10", "Ge 2.10 2.10 0.74", "Ge 0.78 -2.27 2.27", "Ge -2.27 -2.27 -0.79", "Ge -2.27 0.79 2.27"]}, {"method": "HSE06, with r²SCAN's change to the finer mesh in its energy", "charge": 1, "stable_for_fermi_levels_eV": null, "net_spin_μB": 1, "structure": "One Sb lies on a 4-fold site of Ge, with 3 Ge at 2.62 to 2.64 Å and 1 P at 2.73 Å. One P lies on a 4-fold site of Ge, with 3 Ge at 2.38 to 2.39 Å and 1 Sb at 2.73 Å. Those two atoms are 2.73 Å apart. Its largest moments, in μB, are 0.23 on P and 0.20 on Sb.", "energy_eV": {"HSE06": 1348.094}, "of_which_Kumagai_Oba_correction_eV": 0.09}, {"method": "HSE06, with r²SCAN's change to the finer mesh in its energy", "charge": 0, "stable_for_fermi_levels_eV": [0.41, 0.75], "net_spin_μB": 0, "structure": "One P lies between the sites, with 3 Ge at 2.35 Å. One Sb lies on a 4-fold site of Ge, with 3 Ge at 2.62 to 2.63 Å. A 4-fold site of Ge is empty, 1.23 Å from the P and 2.18 Å from the Sb. Those two atoms are 3.41 Å apart.", "energy_eV": {"HSE06": 1348.408}, "of_which_Kumagai_Oba_correction_eV": 0, "nearest_atoms": ["P 0.90 -0.89 0.89", "Sb -1.08 1.07 -1.07", "Ge 1.64 -1.64 -1.21", "Ge 1.64 1.21 1.64", "Ge -1.21 -1.63 1.63", "Ge -2.71 2.71 0.17", "Ge -2.71 -0.17 -2.72", "Ge 0.17 2.71 -2.71", "Ge 3.07 -3.07 0.18", "Ge 3.07 -0.18 3.07", "Ge 0.17 -3.07 3.07"], "next_state_found": {"method": "HSE06", "higher_by_eV": {"HSE06": 0.54}, "net_spin_μB": 0, "structure": "One Ge lies between the sites, with 1 P at 2.30 Å and 3 Ge at 2.52 to 2.56 Å. One P lies between the sites, with 3 Ge at 2.30 to 2.36 Å and 1 Sb at 2.97 Å. One Sb lies on a 4-fold site of Ge, with 4 Ge at 2.63 to 3.37 Å and 1 P at 2.97 Å. A 4-fold site of Ge is empty, 1.28 Å from the Ge, 2.35 Å from the P and 2.18 Å from the Sb. A 4-fold site of Ge is empty, 1.78 Å from the Ge, 1.17 Å from the P and 3.80 Å from the Sb. The two empty sites are 2.46 Å apart."}}], "search": {"charges_tried": [-2, -1, 0, 1, 2, 3, 4], "r2SCAN_relaxations_in_the_small_cell": 285, "r2SCAN_relaxations_in_the_main_cell": 19, "HSE06_relaxations": 5}, "host_crystal": {"lattice": "relaxed in r²SCAN", "primitive_cell_Å": ["0.0000 2.8377 -2.8377", "-2.8373 -2.8377 0.0000", "0.0000 2.8377 2.8377"], "atoms_Å": ["Ge -2.1280 0.7094 -2.1283", "Ge -0.7093 2.1283 2.1283"], "static_permittivity_in_r2SCAN_xx_yy_zz": [17.6, 17.6, 17.6], "supercells": {"small": {"atoms": 64, "nearest_image_Å": 11.3}, "main": {"atoms": 216, "nearest_image_Å": 17.0, "matrix": [[3, 6, 3], [3, 0, 3], [3, 0, -3]], "k_point": [0.23, -0.23, -0.25]}, "large": {"atoms": 440, "nearest_image_Å": 23.7}}}, "run_times": ["search of many r²SCAN relaxations, four at a time, in the small cell, 11 runs (64 atoms): 565 to 2,868 s each on 16 vCPUs (AMD EPYC).", "r²SCAN relaxation, in the main cell: 79 s on 32 vCPUs (AMD EPYC).", "r²SCAN relaxation, in the main cell, 22 runs: 6 to 22 s each on one H100.", "HSE06 band edges, in the primitive cell (2 atoms): 10 s on 32 vCPUs (AMD EPYC).", "r²SCAN band edges, in the primitive cell, 2 runs (2 atoms): 6 to 20 s each on 32 vCPUs (AMD EPYC).", "HSE06 relaxation, in the main cell, 6 runs: 16 to 57 s each on one H100.", "r²SCAN single point, in the main cell on 2×2×2 k-points: 239 s on 32 vCPUs (AMD EPYC).", "r²SCAN single point, in the main cell on 2×2×2 k-points, 10 runs: 11 to 21 s each on one H100.", "r²SCAN single point, in the main cell, 3 runs: 5 to 8 s each on one H100.", "r²SCAN relaxation, in the large cell, 4 runs: 14 to 41 s each on one H100."]}